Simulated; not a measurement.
{"material": "amorphous Ti₇₉Pb₂₁ oxide", "nominal_atomic_percent": {"O": 64.16, "Pb": 7.53, "Ti": 28.32}, "how_its_cells_were_made": "The learned potential PET-MAD-S 1.6 cooled 6 melts of about 99 atoms (starting temperature 3000 to 3600 K) at 66 to 80 K/ps, with its pressure corrected to DFT's, to 45% of their starting temperature, and then to 300 K in a few ps. VASP, in r²SCAN+rVV10 without spin, then relaxed each glass's atoms and volume at 0 K. Springs kept the hot anions from pairing. So fast a quench leaves more disorder than a real glass has, and the composition may really crystallise or unmix.", "cell": "Number 1 of 6. One cell's values scatter about the glass's.", "atoms_in_the_cell": {"O": 63, "Pb": 7, "Ti": 28}, "structure": {"method": "A learned potential's quench, last relaxed in r²SCAN+rVV10 by our DFT code.", "cubic_cell_side_angstrom": 10.785, "positions_angstrom": {"O": [[8.0, 1.33, 1.08], [1.31, 3.44, 10.7], [3.12, 6.3, 9.18], [2.04, 1.79, 8.45], [2.85, 9.01, 1.08], [9.9, 1.09, 2.96], [6.01, 5.03, 4.63], [10.44, 2.53, 8.35], [8.68, 4.96, 4.51], [2.27, 4.0, 7.41], [9.34, 10.03, 5.11], [7.88, 8.0, 6.08], [7.29, 7.02, 3.51], [6.13, 2.95, 0.25], [4.16, 8.08, 7.77], [9.81, 2.22, 5.21], [7.0, 7.71, 9.11], [3.02, 4.17, 3.07], [1.42, 3.33, 5.16], [1.3, 0.96, 6.17], [1.94, 1.23, 3.63], [9.8, 7.64, 7.91], [7.97, 3.45, 2.52], [4.99, 7.83, 10.58], [7.72, 0.98, 6.15], [10.74, 3.6, 2.72], [6.08, 9.69, 7.17], [1.15, 5.83, 4.13], [3.59, 5.32, 5.4], [9.93, 7.52, 4.4], [8.62, 9.43, 2.53], [5.44, 8.93, 2.31], [5.47, 3.67, 2.64], [5.16, 0.88, 1.97], [3.44, 7.18, 3.12], [10.68, 4.6, 6.6], [1.43, 6.58, 7.05], [6.11, 6.3, 7.25], [7.03, 1.12, 3.55], [0.35, 10.55, 9.05], [4.09, 10.49, 4.35], [8.68, 9.94, 10.53], [5.68, 5.25, 9.61], [0.18, 9.68, 0.98], [4.24, 2.43, 5.11], [9.5, 7.33, 10.47], [3.67, 5.83, 1.0], [9.43, 6.07, 2.11], [6.5, 5.69, 1.47], [3.68, 3.79, 10.39], [5.34, 0.54, 9.25], [8.69, 5.42, 8.02], [1.55, 9.1, 6.87], [1.04, 8.22, 9.56], [3.62, 0.35, 6.94], [8.75, 9.89, 8.06], [2.88, 9.75, 9.01], [1.98, 0.76, 0.04], [9.37, 4.19, 0.26], [10.25, 1.5, 0.41], [0.54, 5.51, 9.52], [6.82, 9.62, 4.58], [1.21, 5.91, 1.15]], "Pb": [[7.65, 1.07, 9.51], [7.4, 7.9, 0.75], [3.11, 2.03, 1.52], [4.19, 2.84, 8.36], [0.7, 9.16, 4.69], [5.25, 7.3, 5.37], [8.37, 3.69, 6.43]], "Ti": [[4.46, 4.03, 4.25], [2.36, 5.14, 10.45], [5.23, 6.9, 8.93], [7.79, 7.0, 7.66], [0.71, 2.0, 9.9], [4.63, 10.15, 8.14], [4.18, 7.89, 1.45], [7.12, 5.08, 3.13], [8.63, 0.87, 4.53], [5.34, 4.58, 0.45], [8.23, 8.41, 4.1], [7.75, 9.95, 6.56], [0.41, 2.31, 3.94], [9.44, 2.88, 1.48], [2.32, 7.82, 8.24], [10.22, 5.84, 0.39], [6.53, 2.15, 1.94], [10.07, 5.8, 3.75], [1.69, 9.76, 10.69], [1.73, 10.72, 7.75], [9.46, 10.62, 1.37], [1.86, 5.11, 5.91], [10.52, 5.91, 7.95], [9.9, 8.99, 9.29], [2.41, 5.81, 2.65], [0.92, 2.74, 7.05], [5.63, 10.44, 3.36], [3.11, 1.01, 5.13]]}}, "density": {"method": "The volume that VASP's r²SCAN+rVV10 gave after the learned potential's quench.", "known_error": "It was 4% from the measured density (root mean square) in 45 oxide glasses and dense films.", "g_per_cm3": 5.03}, "thermal_conductivity": {"method": "Calculated by the harmonic theory of Allen and Feldman, in r²SCAN+rVV10 without spin, by our plane-wave PAW DFT code. That relaxed the cell's atoms again at its volume, to 0.003 eV/Å, and found its force constants by perturbation theory, at 500 eV and Γ. They were interpolated to 4×4×4 wavevectors, with the long-ranged forces of the Born charges. A mode's diffusivity sums its couplings to the others by the heat flux, and we gave that sum's delta function a Gaussian's standard deviation of 1.2 meV, which is four spacings of the lower half of the modes. The modes have Bose–Einstein statistics, and the structure is frozen at every temperature. Anharmonicity, the long free paths of sound waves, any electrons' heat and a film's interfaces are left out.", "known_error": "It usually reads low, and it failed its check on films. For about 55 bulk oxide glasses at room temperature, it gave a median 0.8 of the measured value, and 0.65 to 1.1 for eight in ten. About a quarter of those were measured as diffusivities, which we multiplied by our own heat capacities. For 19 oxide and nitride films the median was 0.8 too, but that range was 0.5 to 1.6, and it predicted the changes between one laboratory's films no better than assuming none. In–Zn and In–Ga–Zn oxides read 0.45 to 0.75, and no oxide of Hf or Zr could be checked. Other temperatures are nearly unchecked, and the cold values can be much lower still, as Si₃N₄'s was at 100 K.", "at_300_k_w_per_m_k": 0.916, "along_x_y_and_z_at_300_k_w_per_m_k": [0.94, 0.914, 0.893], "by_temperature_w_per_m_k": {"100 K": 0.416, "150 K": 0.605, "200 K": 0.744, "250 K": 0.844, "300 K": 0.916, "400 K": 1.01, "500 K": 1.06, "600 K": 1.09}}, "dielectric_response": {"method": "Perturbation theory in r²SCAN+rVV10 by our DFT code, on a shifted 2×2×2 mesh, with the ions' part from the harmonic modes at Γ. One soft mode can dominate that part in a cell.", "known_error": "These weren't themselves checked against measurements. In 356 oxide cells both constants were a median 2% above those of a method in VASP, whose static constant erred by about 25% against measured oxides. That one was 1.6 to 1.8 times too high for five of nine films with much La or Zr, and only 0.4 to 0.6 of the four highest measured constants, those of Nb₂O₅, SrTa₂O₆, LaLuO₃ and a bismuth borate.", "electronic_dielectric_constant": 5.36, "static_dielectric_constant": 29.1, "mean_born_charges_e": {"O": -2.68, "Pb": 3.36, "Ti": 5.19}}, "run_times": ["r²SCAN+rVV10 relaxation, perturbation theory with a field and Allen–Feldman sums in our DFT code (98 atoms): 631 s on 16 vCPUs (AMD EPYC)."]}